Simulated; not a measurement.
{"formula": "CsGdBeTe3", "space_group": "Cmcm", "property": "magnetic ground state among collinear orders", "method": {"name": "r²SCAN+rVV10", "program": "dft", "known_error": "On compounds whose moments are Gd's in our tests, it told rightly whether a magnet has a net moment or is an antiferromagnet in 74 of 88, and gave a net moment to 14 of the 68 antiferromagnets. Its competing phases and elements may have used any of our builds. Put on one zero, their energies agreed within 0.13 meV per atom in nine of ten, but about one magnetic run in fifty ended in another state."}, "notes": ["The moments are spins alone, and a site's is that within a sphere whose radius is about 0.4 of its atom's shortest bond.", "The values with spin–orbit coupling rest on a further run, with no atom moved and the spins started along c. All the others leave it out.", "The gap in r²SCAN+rVV10 is typically 20 to 30% too narrow, by our tests.", "With spin–orbit coupling a gap in r²SCAN+rVV10 is usually too narrow, so it needn't be nearer the real one than the gap without."], "caution": "Some of these results are doubtful; see the notes after them.", "structure": {"cell": {"a": 4.31, "b": 16.76, "c": 11.647}, "sites": [["Cs", "4c", 0, 0.2619, 0.25], ["Gd", "4a", 0, 0, 0], ["Be", "4c", 0, 0.5412, 0.25], ["Te", "4c", 0, 0.9488, 0.25], ["Te", "8f", 0, 0.3787, 0.5723]], "relaxed_in": "r²SCAN+rVV10", "starting_structure": "a calculated one, made by putting other elements into a structure from the Materials Project or the Crystallography Open Database and relaxing it with the learned potential PET-OMat"}, "values": {"magnetic_order": "antiferromagnetic", "kind_of_order_is_decided_in_this_method": true, "net_moment_μB_per_formula_unit": 0.0, "site_moments_μB": {"Gd": [7.01, -7.01]}, "with_spin_orbit": {"sizes_of_spin_moments_μB": {"Gd": 6.99}}, "without_it_on_the_same_k_points": {"sizes_of_spin_moments_μB": {"Gd": 7.01}}, "list_of_orders": [{"order": "the ground state's order (spins opposed in all of the Gd–Gd pairs at 4.31 Å, all at 5.82 Å and half at 8.65 Å)", "energy_meV_per_magnetic_atom": -3.2}, {"order": "spins opposed in none of the Gd–Gd pairs at 4.31 Å, all at 5.82 Å and none at 8.65 Å", "energy_meV_per_magnetic_atom": -2.3}, {"order": "spins opposed in none of the Gd–Gd pairs at 4.31 Å, all at 5.82 Å and all at 8.65 Å", "energy_meV_per_magnetic_atom": -2.3}, {"order": "spins opposed in all of the Gd–Gd pairs at 4.31 Å, half at 5.82 Å and half at 8.65 Å", "energy_meV_per_magnetic_atom": -1.8}, {"order": "parallel spins", "energy_meV_per_magnetic_atom": 0}]}, "ground_state": {"method": "r²SCAN+rVV10", "program": "dft", "energy_above_hull_meV_per_atom": 29}, "notes_on_the_results": {"notes": ["By their coarse meshes of k-points, the list's energies can be several meV off.", "Spins are opposed in all of the Gd–Gd pairs at 4.31 Å and in all at 5.82 Å. The spins form alternating (112) layers, 3.4 Å apart. The pairs that Te bridges at over 140° are Gd–Te–Gd at 5.82 Å (147°), all opposed.", "This is the lowest state found from nine collinear starts. The list's distances and energies, per Gd, are from rougher runs with fewer k-points, on the structure relaxed from parallel spins. With the two compared states relaxed and with the full k-points, this state lies 2.4 meV per Gd below parallel spins. The list leaves out further states, from −1.0 up.", "The ground state's band edges weren't searched for again with spin–orbit coupling, so its gap with that may be too wide."]}}